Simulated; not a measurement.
{"formula": "C9H15NO4", "space_group": "P-1", "property": "relaxed structure and formation energy", "method": {"name": "r²SCAN+rVV10", "program": "dft", "known_error": "On molecular and organic crystals with hydrogen in our tests, none with a Hubbard U, it put 14 formation energies 0.1 eV per atom below their measured enthalpies, and made volumes 5% too small, on average. Its competing phases and elements may have used any of our builds. Put on one zero, their energies agreed within 0.13 meV per atom in nine of ten, but about one magnetic run in fifty ended in another state."}, "notes": ["The hull is built from a list of measured and predicted phases of these elements, in the same method. Most of those were relaxed by a learned potential and then loosely by DFT, which in a few left the potential's cell as it was.", "The formation energy leaves out zero-point energy, which matters with so much hydrogen, and in our tests those of compounds rich in N–H bonds lay 0.06 to 0.19 eV per atom below their measured enthalpies.", "The cohesive energy is relative to free atoms, and not to free molecules.", "An organic compound can lie far above the hull and still keep, since its bonds change only over high barriers.", "The groups are judged by their atoms' distances, and leave out bonds to metals.", "A label such as C1 counts that element's sites, in the structure's order.", "The formation energy is relative to graphite, H₂ molecules, O₂ molecules and N₂ molecules.", "Our list of phases has no other structure of this formula, so none was compared.", "In a crystal of molecules, the gap in r²SCAN+rVV10 was typically 35 to 45% narrower than by G₀W₀ in our tests."], "caution": "Some of these results are doubtful; see the notes after them.", "structure": {"cell": {"a": 6.215, "b": 8.517, "c": 9.077, "alpha": 100.28, "beta": 100.17, "gamma": 92.9}, "sites": [["C", "2i", 0.0207, 0.3441, 0.2921], ["C", "2i", 0.0999, 0.2231, 0.3705], ["C", "2i", 0.1207, 0.6946, 0.8505], ["C", "2i", 0.1056, 0.5139, 0.3481], ["C", "2i", 0.2004, 0.9498, 0.7892], ["C", "2i", 0.2328, 0.1207, 0.8752], ["C", "2i", 0.2896, 0.7533, 0.2881], ["C", "2i", 0.3756, 0.9079, 0.6953], ["C", "2i", 0.4293, 0.4931, 0.2195], ["H", "2i", -0.0251, 0.5938, 0.3596], ["H", "2i", 0.1014, 0.1444, 0.9393], ["H", "2i", 0.1289, 0.5593, 0.1351], ["H", "2i", 0.1491, 0.8113, 0.3212], ["H", "2i", 0.2317, 0.2015, 0.7943], ["H", "2i", 0.2173, 0.5288, 0.4577], ["H", "2i", 0.352, 0.7826, 0.6388], ["H", "2i", 0.367, 0.9827, 0.609], ["H", "2i", 0.3909, 0.1402, 0.9532], ["H", "2i", 0.3326, 0.797, 0.1908], ["H", "2i", 0.3818, 0.3652, 0.1852], ["H", "2i", 0.4282, 0.7737, 0.3829], ["H", "2i", 0.5377, 0.9297, 0.7685], ["H", "2i", 0.4539, 0.4804, 0.6728], ["H", "2i", 0.4995, 0.5365, 0.1314], ["O", "2i", 0.0111, 0.0691, 0.3075], ["O", "2i", 0.1687, 0.5987, 0.937], ["O", "2i", 0.2054, 0.85, 0.9026], ["O", "2i", 0.2436, 0.2403, 0.4857], ["N", "2i", 0.2315, 0.5781, 0.2403]], "relaxed_in": "r²SCAN+rVV10", "before_relaxation": {"source": "a measured one from the Crystallography Open Database", "space_group": "P-1", "cell": {"a": 6.792, "b": 8.486, "c": 9.152, "alpha": 99.81, "beta": 101.53, "gamma": 92.92}, "sites": [["C", "2i", 0.0324, 0.3548, 0.2848], ["C", "2i", 0.1128, 0.2262, 0.3522], ["C", "2i", 0.1148, 0.6752, 0.8493], ["C", "2i", 0.1234, 0.5234, 0.3414], ["C", "2i", 0.1812, 0.9401, 0.7967], ["C", "2i", 0.222, 0.108, 0.8905], ["C", "2i", 0.3132, 0.7582, 0.2827], ["C", "2i", 0.3242, 0.9054, 0.6906], ["C", "2i", 0.4301, 0.489, 0.2311], ["H", "2i", 0.024, 0.601, 0.3492], ["H", "2i", 0.131, 0.12, 0.956], ["H", "2i", 0.18, 0.5666, 0.148], ["H", "2i", 0.198, 0.816, 0.295], ["H", "2i", 0.205, 0.188, 0.821], ["H", "2i", 0.213, 0.5384, 0.4462], ["H", "2i", 0.298, 0.793, 0.637], ["H", "2i", 0.31, 0.982, 0.624], ["H", "2i", 0.36, 0.119, 0.95], ["H", "2i", 0.366, 0.793, 0.206], ["H", "2i", 0.389, 0.375, 0.21], ["H", "2i", 0.412, 0.778, 0.376], ["H", "2i", 0.463, 0.918, 0.747], ["H", "2i", 0.479, 0.485, 0.669], ["H", "2i", 0.496, 0.525, 0.157], ["O", "2i", 0.0224, 0.0732, 0.2873], ["O", "2i", 0.17, 0.5722, 0.928], ["O", "2i", 0.2021, 0.8298, 0.9031], ["O", "2i", 0.2567, 0.2353, 0.458], ["N", "2i", 0.2513, 0.5818, 0.2389]]}}, "values": {"formation_energy_eV_per_atom": -0.387, "energy_above_hull_meV_per_atom": 152, "cohesive_energy_eV_per_atom": 4.55, "band_gap_eV": 4.26, "gap_is_direct": false, "least_direct_gap_eV": 4.27, "density_g_per_cm3": 1.44, "volume_Å3_per_atom": 8.0, "magnetic_order": "none", "covalent_groups_of_non_metals_per_formula_unit": {"C9H15NO4": 1}, "dimensions_of_bonding": 0, "is_polar": false, "nearest_neighbours_Å": {"H–N": 1.03, "C–H": 1.09, "C–O": 1.23, "C–C": 1.4}, "neighbours": {"C1": "3 C (1 at 1.40, 1 at 1.41 and 1 at 1.48 Å)", "C2": "2 O at 1.23 and 1.38 Å and 1 C at 1.41 Å", "C3": "2 O at 1.24 and 1.37 Å and 1 C at 1.40 Å", "C4": "2 H at 1.09 Å (109° apart), 1 C at 1.48 Å and 1 N at 1.51 Å (C–C–N 113°)", "C5": "2 O at 1.43 and 1.44 Å and 2 C at 1.51 and 1.52 Å", "C6 and C8": "3 H at 1.09 Å and 1 C at 1.51 to 1.52 Å", "C7 and C9": "3 H at 1.09 Å and 1 N at 1.48 Å", "H1, H2, H4, H5, H6, H7, H8, H9, H10, H11, H12, H13, H14 and H15": "1 C at 1.09 Å", "H3": "1 N at 1.03 Å, facing 1 O at 1.94 Å (N–H···O 133°)", "O1 and O3": "2 C at 1.37 to 1.44 Å (116 to 117° apart)", "O2 and O4": "1 C at 1.23 to 1.24 Å", "N": "1 H at 1.03 Å and 3 C (2 at 1.48 and 1 at 1.51 Å)"}, "lowest_mixture_of_other_formulas": [{"formula": "H2O", "space_group": "R-3", "share_of_atoms": 0.31, "formation_energy_eV_per_atom": -1.067, "structure_is_from": "the Materials Project"}, {"formula": "C", "share_of_atoms": 0.276}, {"formula": "NH3·H2O", "space_group": "Pbca", "share_of_atoms": 0.241, "formation_energy_eV_per_atom": -0.675}, {"formula": "CH4", "space_group": "I-43m", "share_of_atoms": 0.172, "formation_energy_eV_per_atom": -0.258, "structure_is_from": "the Materials Project"}], "energy_above_that_mixture_meV_per_atom": 152}, "measured": ["Measured at an unlisted temperature: a = 6.792 Å, b = 8.486 Å, c = 9.152 Å, α = 99.81°, β = 101.53° and γ = 92.92° (Acta Crystallographica E, 2005; COD 2206726). The relaxed volume is 8.6% smaller. In the measured cell, the relaxed fractional coordinates put the farthest atom 0.50 Å from its measured place."], "notes_on_the_results": {"notes": ["DFT reaches this structure both by itself and after a learned potential has taken the relaxation's first steps. No distortion of lower symmetry was looked for, except any that an order of spins or orbitals brings, so the crystal may be unstable against one.", "Its volume ends 9% smaller and its cell's a ends 8% shorter than in the measured structure from which it began. The calculation leaves out thermal and zero-point expansion.", "The strongest bonds, judged by their lengths, form separate C₉H₁₅O₄N groups, and the shortest contact between those is H–O at 1.94 Å. Between atoms other than H it is O–N at 2.75 Å.", "No moments survive from a start with parallel spins.", "The band gap is indirect, from the zone-boundary point k = (0, 0.5, 0) to the zone-boundary point k = (0.5, −0.5, 0). The least direct gap lies at Γ. Here k is in the reciprocal axes of the conventional cell."]}, "run_times": {"relaxation_and_ground_state": ["The learned potential PET-MAD, first guess at the structure, which DFT may not use (58 atoms): 34 s on 4 vCPUs (AMD EPYC).", "r²SCAN+rVV10 single point, 2 runs (58 atoms, 24 k-points, spin-polarised): 9 to 11 s each on 16 vCPUs (AMD EPYC).", "r²SCAN+rVV10 relaxation, 5 runs (58 atoms): from 7 s (18 k-points, 2 steps) to 30 s (96 k-points, 2 steps) on 16 vCPUs, summing to 83 s.", "r²SCAN+rVV10 single point with band energies, 2 runs (58 atoms, 24 k-points): 10 s (bands at 36 k-points) and 22 s (bands at 69 k-points) on 16 vCPUs.", "Together these used 38 vCPU-minutes."]}}